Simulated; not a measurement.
{"formula": "CdSe", "space_group": "P6_3mc", "property": "the elastic constants, and the bulk, shear and Young's moduli", "method": {"name": "small strains, starting from the crystal as relaxed in r²SCAN", "program": "VASP 6.6.1", "run_in": "r²SCAN", "as_run": ["VASP strained the relaxed crystal, in r²SCAN."], "in_general": "The cell is strained slightly along each independent direction, its atoms are relaxed, and the elastic constants are read from the stresses, in the ground state's own method and magnetic order. The moduli are Hill's means for a dense polycrystal at 0 K. They say how a perfect crystal gives at first, and nothing of when it yields or breaks. Our DFT code, VASP or ABINIT gives the forces and stresses, and our own scripts fit the constants to them. Outside our DFT code they also relax the atoms, and they correct VASP's stress for its cutoff."}, "notes": ["VASP strained the relaxed crystal, in r²SCAN."], "values": {"bulk_modulus_in_GPa": 51, "shear_modulus_in_GPa": 15, "Young's_modulus_in_GPa": 41}, "structure": {"cell": {"a": 4.339, "c": 7.071}, "sites": [["Cd", "2b", "1/3", "2/3", 0], ["Se", "2b", "1/3", "2/3", 0.376]], "relaxed_in": "r²SCAN", "starting_structure": "a measured one from the Crystallography Open Database"}, "notes_on_the_results": {"notes": ["Elastic constants in GPa (atoms relaxed under strains of about 1%, x along a and y in the plane of a and b): C₁₁ = 72.6, C₁₂ = 44.0, C₁₃ = 37.1, C₃₃ = 81.9, C₄₄ = 12.9.", "A polycrystal, by Hill's mean: bulk modulus 51.5 GPa, shear modulus 15.0 GPa, Young's modulus 41.0 GPa, Poisson's ratio 0.37."]}, "run_times": {"this_calculation": ["The learned potential PET-OMat, finite-difference Hessian to precondition DFT's relaxation, 5 runs (4 atoms): 7 to 10 s each on 4 vCPUs (AMD EPYC), summing to 46 s.", "VASP, r²SCAN relaxation in a fixed cell for the elastic constants, 3 runs (4 atoms, 196 k-points): from 67 s (2 steps) to 1.7 min (3 steps) on 4 vCPUs (AMD EPYC), summing to 4.1 min.", "VASP, r²SCAN relaxation in a fixed cell for the elastic constants, 2 runs (4 atoms, 196 k-points, 3 steps): 67 s to 2.6 min each on 16 vCPUs.", "Together these used 78 vCPU-minutes."]}}